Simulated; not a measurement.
{"formula": "U2Al3C4", "space_group": "P6_3/mmc", "property": "magnetic ground state among collinear orders", "method": {"name": "r²SCAN", "program": "dft", "known_error": "On compounds of Ce, Yb and the actinides in our tests, it told rightly whether a magnet has a net moment or is an antiferromagnet in 29 of 41, and gave moments to 30 of 43 that have no magnetic order."}, "notes": ["The moments are spins alone, and a site's is that within a sphere whose radius is about 0.4 of its atom's shortest bond.", "A label such as C3 counts that element's sites, in the structure's order.", "The values with spin–orbit coupling rest on a further run, with no atom moved and the spins started along c. All the others leave it out.", "A partly filled 5f shell has several states in r²SCAN, and a calculation can end in one that is up to 0.1 eV per atom above the lowest, with another gap and another ranking of the magnetic orders. In our tests, r²SCAN's volumes for metals with moments on uranium ran from 4% too small to 7% too large. In our tests against measurement, r²SCAN bound uranium's carbides too weakly, by 0.05 to 0.3 eV per atom, and most where they have least carbon.", "The moments on uranium are the spins alone, without the orbital moment, which opposes the spin and is usually as large or larger. The real moments on uranium, and their order, may be quite different, and in many such metals they vanish.", "The fillings of the 5f orbitals in these states weren't compared, so some of the difference between them may not be a coupling of the spins.", "DFT can miss strong correlation in the 5f bands of uranium, so the real states at the Fermi level may be quite different.", "r²SCAN can give a metal moments that are too large, or that the real one lacks, and can choose the wrong order."], "caution": "Some of these results are doubtful; see the notes after them.", "values": {"magnetic_order": "antiferromagnetic", "kind_of_order_is_decided_in_this_method": true, "net_moment_μB_per_formula_unit": 0.0, "site_moments_μB": {"U": [1.55, -1.55], "C3": [0.05, -0.05]}, "with_spin_orbit": {"sizes_of_spin_moments_μB": {"U": 1.37}}, "without_it_on_the_same_k_points": {"sizes_of_spin_moments_μB": {"U": 1.55}}, "list_of_orders": [{"order": "the ground state's order (spins opposed in none of the U–U pairs at 3.41 Å, all at 3.58 Å and all at 8.84 Å)", "energy_meV_per_magnetic_atom": -46}, {"order": "spins opposed in none of the U–U pairs at 3.41 Å, all at 3.58 Å and none at 8.84 Å", "energy_meV_per_magnetic_atom": -46}, {"order": "spins opposed in none of the U–U pairs at 3.41 Å, half at 3.58 Å and half at 8.84 Å", "energy_meV_per_magnetic_atom": -23}, {"order": "spins opposed in none of the U–U pairs at 3.41 Å, none at 3.58 Å and all at 8.84 Å", "energy_meV_per_magnetic_atom": -0.1}, {"order": "parallel spins", "energy_meV_per_magnetic_atom": 0}]}, "structure": {"cell": {"a": 3.414, "c": 23.61}, "sites": [["U", "4f", "1/3", "2/3", 0.5635], ["Al", "2c", "1/3", "2/3", 0.25], ["Al", "4e", 0, 0, 0.165], ["C", "2a", 0, 0, 0], ["C", "2b", 0, 0, 0.25], ["C", "4f", "1/3", "2/3", 0.1358]], "relaxed_in": "r²SCAN", "starting_structure": "a calculated one from the Materials Project"}, "ground_state": {"method": "r²SCAN", "program": "dft", "energy_above_hull_meV_per_atom": 20}, "notes_on_the_results": {"notes": ["By their coarse meshes of k-points, the list's energies can be several meV off.", "The crystal's relaxation began in space group P6_3mc with 18 atoms in the primitive cell, and ended within 0.03 Å of the higher symmetry of space group P6_3/mmc.", "Spins are parallel out to 3.41 Å, and opposed in all of the U–U pairs at 3.59 Å and in all at 4.95 Å. The spins form alternating (001) layers, 3.0 to 8.8 Å apart.", "This is the lowest state found from ten collinear starts. The list's distances and energies, per U, are from rougher runs with fewer k-points, on the structure relaxed from parallel spins. With the two compared states relaxed and with the full k-points, this state lies 47 meV per U below parallel spins. The list leaves out further states, from +12.5 up."]}}